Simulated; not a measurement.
{"formula": "Y2ScIr4Ga3", "space_group": "P-4m2", "property": "plasma frequency and Fermi velocity", "method": {"name": "r²SCAN", "program": "The DFT code and BoltzTraP2 26.3.1", "known_error": "In our tests on 28 metals, its plasma frequencies missed the measured ones by 13% in the median and were mostly too high, most of all in the magnets Fe and FeSn, at 1.7 and 2.6 times the measured."}, "notes": ["BoltzTraP2 interpolated the bands from 126 irreducible k-points. The sums over the Fermi surface are at 300 K, without spin–orbit coupling. The plasma frequency is Drude's, unscreened. All electrons are taken to have one mean free path λ, which isn't calculated. Correlations that make electrons heavier are left out."], "structure": {"cell": {"a": 4.137, "c": 10.84}, "sites": [["Y", "2g", 0, 0.5, 0.2756], ["Sc", "1a", 0, 0, 0], ["Ir", "1c", 0.5, 0.5, 0.5], ["Ir", "1d", 0, 0, 0.5], ["Ir", "2g", 0, 0.5, 0.8512], ["Ga", "1b", 0.5, 0.5, 0], ["Ga", "2g", 0, 0.5, 0.6238]], "relaxed_in": "r²SCAN", "starting_structure": "a calculated one from the Alexandria database"}, "values": {"plasma_frequency_eV": 3.55, "rms_fermi_velocity_1e5_m_per_s": 4.04, "resistivity_times_mean_free_path_1e-16_ohm_m2": 16.6, "lowest_plasma_frequency_eV": 3.15, "highest_plasma_frequency_eV": 3.73, "resistivity_times_mean_free_path_along_best_axis_1e-16_ohm_m2": 15.2, "resistivity_times_mean_free_path_along_worst_axis_1e-16_ohm_m2": 20.4}, "ground_state": {"method": "r²SCAN", "program": "dft", "energy_above_hull_meV_per_atom": 70, "magnetic_order": "none"}, "notes_on_the_results": {"notes": ["The plasma frequency is 3.73 eV in the ab plane and 3.15 along c, with a root mean square of 3.55. On their own k-mesh, these sums have 0.55 states per eV and atom at the Fermi level.", "The resistivity times λ is 15.2 × 10⁻¹⁶ Ω m² in the ab plane and 20.4 along c, with a harmonic mean of 16.6."]}, "run_times": {"this_property": ["r²SCAN single point with band energies (10 atoms, 256 k-points, bands at 50 k-points): 33 s on 4 vCPUs (Intel Xeon).", "r²SCAN single point with band energies, 2 runs (10 atoms, 256 k-points): 12 s (bands at 126 k-points) and 39 s (bands at 320 k-points) on 16 vCPUs.", "BoltzTraP2, band interpolation and Boltzmann transport, 2 runs (10 atoms): 4 s (9 bands, 50 irreducible k-points) and 5 s (10 bands, 126 irreducible k-points) on 4 vCPUs (AMD EPYC).", "Together these used 16 vCPU-minutes."]}}